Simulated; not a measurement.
{"formula": "Lu3B5O12", "space_group": "Pmna", "property": "point defect", "of": {"defect": "O vacancy", "site": ["O", "4h", 0, 0.242, 0.0697]}, "method": {"name": "r²SCAN supercell at one k-point, searched from several starting structures in PBEsol, corrected for its size, and set against HSE06's band edges", "program": "VASP 6.6.1, with our DFT code for the band edges and the permittivity, and pydefect 0.10.1 for the correction", "known_error": "Seven anion vacancies' levels were 0.6 eV from measured ones on average; formation energies were 0.5 eV off for Schottky and Frenkel pairs, nearly all in halides, and a like calculation of neutral oxygen vacancies was 0.8 eV off."}, "notes": ["Charges from +2 to 0 were calculated, in a supercell of 160 atoms whose images lie 9.1 Å apart. There, at one mean-value k-point, away from Γ, VASP relaxed seven defect structures with PBEsol, and then, with r²SCAN, the best at each charge that the defect held. A relaxation stops, often at its first step in the second functional, once it is predicted to gain under 4 meV more in the first or 8 meV in the second, and that gain is counted. One that runs out of steps may have up to 50 meV left. The size correction (after Kumagai and Oba) uses a static permittivity of 9.6 to 10.1 by axis. Of three sites it is on the one that is lowest at a charge of +2, by 0.18 and 0.94 eV in PBEsol. Its other charges were started only there, and on another site its levels may differ. Of the eight sites that O has, only three were calculated.", "The remaining notes are on the crystal's structure and ground state.", "The measured crystal that matches it was made under high pressure, and may be only metastable at normal pressure.", "The gap in r²SCAN is typically 20 to 30% too narrow, by our tests."], "caution": "Some of these results are doubtful; see the notes after them.", "structure": {"cell": {"a": 12.728, "b": 4.573, "c": 12.424}, "sites": [["Lu", "4e", 0.1322, 0, 0], ["Lu", "8i", 0.1354, 0.0028, 0.3064], ["B", "4f", 0.3384, 0.5, 0], ["B", "4h", 0, 0.4575, 0.3736], ["B", "4h", 0, 0.4628, 0.1492], ["B", "8i", 0.2019, 0.4677, 0.8491], ["O", "4g", 0.25, 0.66, 0.25], ["O", "4h", 0, 0.2394, 0.6398], ["O", "4h", 0, 0.242, 0.0697], ["O", "4h", 0, 0.3043, 0.2613], ["O", "8i", 0.0949, 0.3396, 0.855], ["O", "8i", 0.0959, 0.335, 0.4257], ["O", "8i", 0.2041, 0.2215, 0.1517], ["O", "8i", 0.2331, 0.3087, 0.5644]], "relaxed_in": "r²SCAN", "starting_structure": "a measured one from the Crystallography Open Database"}, "values": {"host_band_gap_eV": 7.17, "stable_charges": [2, 0], "further_charges_may_be_stable": true, "transition_levels": [{"charges": "+2/0", "above_valence_band_eV": 4.21, "below_conduction_band_eV": 2.96}], "formation_energy_with_fermi_level_at_valence_band_top_eV": {"+2": -5.42, "+1": -1.19, "0": 2.99}, "formation_energy_with_fermi_level_in_mid_gap_eV": 1.75, "growth_for_these_energies": {"favours_the_defect": "most", "chemical_potentials_from_elements_at_0_K_eV": {"O": -4.21}, "in_equilibrium_with": ["solid LuBO₃ (structure by analogy)", "solid B₆O from the Materials Project"]}, "opposite_growth": {"chemical_potentials_from_elements_at_0_K_eV": {"O": -1.1}, "in_equilibrium_with": ["O₂ gas at 1000 K and 1 bar"], "adds_to_formation_energy_eV": 3.11}, "capture_of_a_carrier": {"charge_before": 0, "captures": "hole", "zero_phonon_line_eV": 4.18, "relaxation_energy_eV": 1.58, "mean_phonon_energy_meV": 87, "huang_rhys_factor": 18.0, "classical_barrier_to_nonradiative_capture_eV": 1.07, "emission_peak_if_radiative_eV": 2.6, "emission_width_at_300_K_eV": 0.91}}, "ground_state": {"method": "r²SCAN", "program": "our DFT code", "energy_above_hull_meV_per_atom": 0, "magnetic_order": "none"}, "notes_on_the_results": {"notes": ["Aligned by the mean electrostatic potential, HSE06's valence-band top lies 0.87 eV below r²SCAN's, and its conduction-band bottom 0.42 eV above r²SCAN's, whose gap is 5.88 eV with the supercell's settings. Unless it is said below, a deep level stays put while those edges move, so its depth changes by that edge's shift.", "The level (+2/0) takes more than one electron at once, but there the charge +1 lies 0.03 eV higher, so near that a negative U isn't shown.", "At a charge of +2, its nearest B (at first 1.41 Å away) moves about 0.4 Å outwards. At a charge of 0, its nearest B (at first 1.41 Å away) moves about 0.15 Å inwards.", "At a charge of 0 the defect can capture a hole from the valence-band top, which frees 4.18 eV. The atoms then move, by 2.7 amu^½ Å in mass-weighted distance, and give 1.58 eV to phonons, so the emission peaks at 2.60 eV. Of that relaxation, 0.31 eV is the correction for the cell's size, mostly for the ions' polarisation beyond it. The motion and its forces are only those within the cell. By the forces that set off that motion, the phonons' mean energy is 87 meV, and so the Huang–Rhys factor is 18. That makes the band 0.87 eV wide at half its height in the cold, and 0.91 eV at 300 K. The two states' parabolas cross 1.1 eV up, which is the classical barrier to capture without light. Any error in HSE06's gap passes into these energies. This capture is at the level (+1/0), 4.18 eV above the valence-band top and 2.99 eV below the conduction-band bottom. That isn't among the levels above, since the state at a charge of +1 misses being stable by 0.03 eV where it comes nearest. In that state, with one unpaired electron and 64% of the atoms' spin on one B and two Lu, its nearest B (at first 1.41 Å away) moves about 0.2 Å outwards. Stiff modes rule the phonons' mean energy, so the Huang–Rhys factor is a lower bound. The hole is taken from its band's edge, though by this method it first traps itself in this crystal, by 0.96 eV, which would lower the zero-phonon line by as much. In our tests in GaN, this method's emission peaks were 0.15 to 0.9 eV too low.", "No run was made at a negative charge, since the search stops where PBEsol shows no level of the defect's own for more electrons, so such a state isn't ruled out.", "O₂ is taken as no richer than at 1000 K and 1 bar, and all else is at 0 K. With the Fermi level less than 2.71 eV above the valence-band top its energy is below zero, so it would form until it had pushed the Fermi level back.", "HSE06 often makes so wide a gap too narrow, by a few tenths of an eV or, in the widest, by over 2 eV, so levels may lie further from one edge or both than is given, and one just inside the true gap may be missed. The edges' error also passes into the formation energies of charged states, and of those with a shallow or localised carrier."]}, "run_times": {"this_property": ["Our DFT code, r²SCAN single point (80 atoms, 12 k-points): 9 s on 16 vCPUs (AMD EPYC).", "Our DFT code, HSE06 single point with band energies (80 atoms, 8 k-points, bands at 2 k-points): 5.3 min on 32 vCPUs (Intel Xeon).", "Our DFT code, r²SCAN single point with band energies (80 atoms, 32 k-points, bands at 4 k-points): 22 s on 16 vCPUs (AMD EPYC).", "Our DFT code, r²SCAN DFPT Γ-point phonons, permittivity and Born charges with their ground state (80 atoms, 12 k-points, further k-points of its own for the field's response): 4.2 min on 16 vCPUs (AMD EPYC).", "pydefect, finite-size charge corrections, 10 runs: 2 to 4 s each on 4 vCPUs (AMD EPYC), summing to 32 s.", "Its runs, timed or not, include those on the perfect crystal, and any on an element, but not those behind its hull of competing phases."]}}